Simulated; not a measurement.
{"series": "Adatoms on two layers of pseudomorphic Nb on Mo(110)", "what_changes": "the adatom", "about": "These values are gathered from the members' own records, and the series may have further members that aren't given here. A pair of members is compared in the methods that have both. The methods disagree on it if two put it in opposite orders, each by more than any stated margin, and it's otherwise too close to tell if one is within that margin. Signs are counted likewise. A percentage is null where the mean size is within the margin. Agreement between methods doesn't show that they're right.", "quantities": [{"quantity": "barrier for hopping, in the easiest direction, in eV", "methods_and_checks": ["Plane-wave PAW in the DFT code. Sites and paths were searched on a learned potential that was corrected to each member's first method, and were converged in every semilocal one, while any hybrid's values are single points. A barrier for hopping is the highest saddle on the lowest route that was found from the adatom's lowest site to a copy of it, less that site's energy. On flat faces, mostly of metals, r²SCAN+rVV10's barriers have a median error of 26% against 87 measurements, which misses our mark of 20%. No strained, capped, alloyed or partly covered metal was among them."], "members": [{"member": "Co", "note": "Its own record lists a doubt.", "r²SCAN+rVV10": 0.256, "PBEsol": 0.427, "RPBE": 0.345}, {"member": "Cu", "r²SCAN+rVV10": 0.243, "PBEsol": 0.257, "RPBE": 0.214}, {"member": "Nb", "note": "Its own record lists a doubt.", "r²SCAN+rVV10": 0.173, "PBEsol": 0.189, "RPBE": 0.191}, {"member": "Mo", "r²SCAN+rVV10": 0.275, "PBEsol": 0.297, "RPBE": 0.271}, {"member": "Ru", "r²SCAN+rVV10": 0.407, "PBEsol": 0.444, "RPBE": 0.411}, {"member": "W", "r²SCAN+rVV10": 0.393, "PBEsol": 0.409, "RPBE": 0.379}], "agreement": {"margin": 0.02, "all methods": {"on_each_member's_sign": {"agree": 6, "disagree": 0}, "on_each_pair's_order": {"agree": 10, "disagree": 0, "too_close_to_tell": 5}}, "PBEsol against r²SCAN+rVV10": {"on_each_member's_sign": {"agree": 6, "disagree": 0}, "on_each_pair's_order": {"agree": 10, "disagree": 0, "too_close_to_tell": 5}, "mean_difference": 0.046, "mean_absolute_difference_as_percent_of_the_mean_size": 15.8, "mean_absolute_difference_in_changes_between_members_as_percent_of_their_mean_size": 52.1}, "RPBE against r²SCAN+rVV10": {"on_each_member's_sign": {"agree": 6, "disagree": 0}, "on_each_pair's_order": {"agree": 12, "disagree": 0, "too_close_to_tell": 3}, "mean_difference": 0.0107, "mean_absolute_difference_as_percent_of_the_mean_size": 9.0, "mean_absolute_difference_in_changes_between_members_as_percent_of_their_mean_size": 42.3}}}, {"quantity": "adsorption energy, in eV", "methods_and_checks": ["Plane-wave PAW in the DFT code. Sites and paths were searched on a learned potential that was corrected to each member's first method, and were converged in every semilocal one, while any hybrid's values are single points. An adsorption energy is from the clean slab and the free atom, and is negative where the atom binds. Against 26 measured adsorption energies of metal atoms, nearly all on metals, r²SCAN+rVV10's median error is 26% (0.53 eV; always guessing the measured median gives 15%), and it binds too strongly in 21. That misses our mark of 10%."], "members": [{"member": "Co", "note": "Its own record lists a doubt.", "r²SCAN+rVV10": -4.054, "PBEsol": -4.965, "RPBE": -3.76}, {"member": "Cu", "r²SCAN+rVV10": -3.786, "PBEsol": -3.738, "RPBE": -3.008}, {"member": "Nb", "note": "Its own record lists a doubt.", "r²SCAN+rVV10": -4.93, "PBEsol": -5.683, "RPBE": -4.638}, {"member": "Mo", "r²SCAN+rVV10": -3.805, "PBEsol": -4.892, "RPBE": -3.758}, {"member": "Ru", "r²SCAN+rVV10": -5.887, "PBEsol": -6.832, "RPBE": -5.501}, {"member": "W", "r²SCAN+rVV10": -5.381, "PBEsol": -6.248, "RPBE": -5.085}], "agreement": {"margin": 0.02, "all methods": {"on_each_member's_sign": {"agree": 6, "disagree": 0}, "on_each_pair's_order": {"agree": 13, "disagree": 0, "too_close_to_tell": 2}}, "PBEsol against r²SCAN+rVV10": {"on_each_member's_sign": {"agree": 6, "disagree": 0}, "on_each_pair's_order": {"agree": 14, "disagree": 0, "too_close_to_tell": 1}, "mean_difference": -0.753, "mean_absolute_difference_as_percent_of_the_mean_size": 16.6, "mean_absolute_difference_in_changes_between_members_as_percent_of_their_mean_size": 39.1}, "RPBE against r²SCAN+rVV10": {"on_each_member's_sign": {"agree": 6, "disagree": 0}, "on_each_pair's_order": {"agree": 13, "disagree": 0, "too_close_to_tell": 2}, "mean_difference": 0.349, "mean_absolute_difference_as_percent_of_the_mean_size": 7.5, "mean_absolute_difference_in_changes_between_members_as_percent_of_their_mean_size": 24.5}}}]}